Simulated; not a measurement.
{"formula": "CsErZnSe3", "space_group": "Cmcm", "property": "relaxed structure and ground state", "method": {"name": "rVV10", "program": "VASP 6.6.1", "in_general": "The crystal is relaxed with density functional theory in VASP, a plane-wave PAW code, using rVV10, a nonlocal van der Waals functional, with spin. DFT starts from a learned potential's guess (PET-MAD or PET-OMat) where that lies near the starting structure, and from the starting structure too where the guess goes far. A few collinear magnetic orders are tried wherever a moment survives, and the relaxation keeps the starting symmetry unless such an order lowers it. All this is at 0 K, for perfectly ordered crystals, without zero-point energy, spin–orbit coupling or a Hubbard U. VASP gives the energies, forces and stresses, and our own optimiser moves the atoms and the cell, with the stress corrected for the finite cutoff.", "caveats": ["Holding 4f in the core can leave false steps in formation energy against La and Lu, which keep it in the valence. We haven't measured them in rVV10. A frozen 4f shell overstates the lanthanides' contraction. In our r²SCAN tests against measured cells, insulators' volumes were typically 2% too large with Pr or Nd and 1 to 2% too small with Dy to Tm, against 0.5% too large with Y, La or Lu.", "Our PAW files hold the 4f electrons of Er in the core, as those of a trivalent ion, so its 4f moments and levels are left out unless a method treats that shell by name."]}, "notes": ["Er is calculated as trivalent, with its 4f electrons held in the core, so their moment and levels are left out.", "Holding 4f in the core can leave false steps in formation energy against La and Lu, which keep it in the valence. We haven't measured them in rVV10. A frozen 4f shell overstates the lanthanides' contraction. In our r²SCAN tests against measured cells, insulators' volumes were typically 2% too large with Pr or Nd and 1 to 2% too small with Dy to Tm, against 0.5% too large with Y, La or Lu."], "structure": {"cell": {"a": 4.169, "b": 15.829, "c": 10.953}, "sites": [["Cs", "4c", 0, 0.2583, 0.25], ["Er", "4a", 0, 0, 0], ["Zn", "4c", 0, 0.5422, 0.25], ["Se", "4c", 0, 0.9445, 0.25], ["Se", "8f", 0, 0.3795, 0.555]], "relaxed_in": "rVV10", "starting_structure": "a measured one from the Crystallography Open Database", "before_relaxation": {"space_group": "Cmcm", "cell": {"a": 4.117, "b": 15.816, "c": 10.857}, "sites": [["Cs", "4c", 0, 0.2589, 0.25], ["Er", "4a", 0, 0, 0], ["Zn", "4c", 0, 0.5405, 0.25], ["Se", "4c", 0, 0.9456, 0.25], ["Se", "8f", 0, 0.3819, 0.5566]]}}, "values": {"volume_Å3_per_atom": 30.12, "density_g_per_cm3": 5.54, "formation_energy_eV_per_atom": -1.411, "band_gap_eV": 1.95, "least_direct_gap_eV": 1.95, "magnetic_order_without_4f_moments": "none"}, "measured": ["Measured at 153 K: a = 4.117 Å, b = 15.816 Å and c = 10.857 Å (Mitchell et al., Inorganic Chemistry, 2002; COD 4317674). The relaxed volume is 2.2% larger. In the measured cell, the relaxed fractional coordinates put every atom within 0.05 Å of its measured place."], "notes_on_the_results": {"notes": ["Relaxed CsErZnSe₃: space group Cmcm, 12 atoms in the primitive cell, 30.12 Å³ per atom, 5.54 g/cm³", "Neighbours: Cs has 8 Se (2 at 3.61, 4 at 3.70 and 2 at 3.85 Å). Er has 6 Se (2 at 2.88 and 4 at 2.89 Å) [ErSe₆ octahedron]. Zn has 4 Se (2 at 2.47 and 2 at 2.60 Å) [ZnSe₄ tetrahedron, angles 107 to 120°]. Se1 has 2 Zn at 2.60 Å (107° apart), 2 Er at 2.88 Å and 2 Cs at 3.61 Å. Se2 has 1 Zn at 2.47 Å, 2 Er at 2.89 Å and 3 Cs (2 at 3.70 and 1 at 3.85 Å). The shortest Er–Zn distance is 3.51 Å.", "Formation energy: −1.411 eV per atom, from bcc Cs (space group Im-3m), hcp Er (space group P6_3/mmc), hcp Zn (space group P6_3/mmc) and trigonal Se (space group P3_121).", "Magnetism: no moments survive from a start with parallel spins. Er's 4f moment is left out, since its 4f electrons are held in the core.", "Band gap (rVV10): 1.95 eV, direct, at Γ."]}, "run_times": {"this_calculation": ["The learned potential PET-OMat, first guess at the structure, which DFT may not use (12 atoms): 10 s on 4 vCPUs (AMD EPYC).", "VASP, rVV10 single point, 2 runs (12 atoms): 97 s (81 k-points) and 2.3 min (20 k-points, spin-polarised, light settings) on 16 vCPUs (AMD EPYC).", "The learned potential PET-OMat, finite-difference Hessian to precondition DFT's relaxation (12 atoms): 16 s on 4 vCPUs (AMD EPYC).", "VASP, rVV10 relaxation (12 atoms, 20 k-points, 4 steps): 2.7 min on 16 vCPUs (Intel Xeon).", "VASP, rVV10 single point with band energies (12 atoms, 48 k-points, bands at 53 k-points): 2.4 min on 16 vCPUs (Intel Xeon).", "Together these used 2.4 vCPU-hours."]}}